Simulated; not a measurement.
{"formula": "Ca3Pd4Ga2", "space_group": "C2/m", "property": "optical response and colour of a metal", "method": {"name": "r²SCAN", "program": "dft", "known_error": "In our tests on 21 metals, its reflectance near 633 nm missed the measured one by 4 percentage points in the median, but by 19 to 28 in copper, TiN and AuAl₂, and in an earlier test by 38 in VN."}, "notes": ["The spectrum is that of independent particles, without local fields or spin–orbit coupling. The free electrons' damping isn't calculated, but taken as 0.1 eV. The transitions between bands are smeared by 0.1 eV, and their lifetimes, which would smooth peaks and dips, are left out.", "A reflectance is a flat surface's at normal incidence, and the colour is that of its mirror reflection in daylight. They and ε are means over polarisations. The film is free-standing and has that mean ε, and the sunlight is AM1.5G. The sphere is far smaller than the wavelength, and a value for a range is a mean over photon energy.", "The lowest plasmon is taken as the first energy at which ε₁ rises through zero with an ε₂ under 2, or under 5 if that zero is sharp. The strongest peak of energy loss can lie far higher. Over 8 eV ε₁ often grazes zero, so the plasmon can be many eV wide, and another zero could have counted. Its energy hasn't been tested against measurement."], "values": {"unscreened_plasma_energy_of_free_electrons_eV": 4.69, "least_unscreened_plasma_energy_over_polarisations_eV": 2.82, "polarisation_of_plasmon_and_onset": "in the direction in which the crystal conducts best", "lowest_plasmon_eV": 10.9, "interband_onset_eV": null, "reflectance_percent": {"450 nm": 48, "550 nm": 56, "633 nm": 61, "650 nm": 63}, "permittivity_at_633_nm": {"ε1": -6.6, "ε2": 7.4}, "interband_ε2": {"0.5 eV": 64, "0.75 eV": 45, "1 eV": 32, "1.25 eV": 17, "1.5 eV": 11, "2 eV": 7.1, "3 eV": 5.9, "5 eV": 4.7}, "plasmonic_quality_−ε1/ε2_at_633_nm": 0.89, "colour_CIELAB": {"L*": 80, "a*": 1, "b*": 8, "C*": 8}, "sunlight_absorbed_by_an_opaque_piece_percent": 35, "daylight_through_a_10_nm_film_percent": 46, "width_of_hyperbolic_range_eV": 0.0, "absorption_of_a_small_sphere_in_water_um2_per_um3": {"400 to 700 nm": 31, "700 to 1350 nm": 5.4}, "mean_interband_ε2_from_800_to_2500_nm": 31}, "structure": {"cell": {"a": 10.435, "b": 4.277, "c": 8.609, "beta": 100.23}, "sites": [["Ca", "2a", 0, 0, 0], ["Ca", "4i", 0.3801, 0, 0.6159], ["Pd", "4i", 0.0936, 0, 0.6372], ["Pd", "4i", 0.276, 0, 0.913], ["Ga", "4i", 0.3136, 0, 0.2203]], "relaxed_in": "r²SCAN", "starting_structure": "a calculated one from the Open Quantum Materials Database"}, "ground_state": {"method": "r²SCAN", "program": "dft", "energy_above_hull_meV_per_atom": 40, "magnetic_order": "none"}, "notes_on_the_results": {"notes": ["The free electrons' plasma energy is 4.69 eV (6.5 along b, 3.9 at 31° from c and 2.8 at 21° from a). The plasmon is given for light polarised in the direction in which the crystal conducts best. That polarisation's ε₁ first rises through zero at 7.32 eV, but with an ε₂ of 2.2 that is too damped to count as a plasmon. With such a loss a zero counts only if its width is under a fifth of its energy, and this one's width is 4.92 eV. The lowest zero that is sharp, or has little loss, is the plasmon at 10.90 eV.", "For light polarised in the direction in which the crystal conducts best, the ε₂ of the transitions between bands is already over 1 at 0.3 eV, the lowest energy that is looked at, so no onset is given. A clear window, in which it stays under 1 just above the plasmon, is looked for only where the plasmon lies under 5 eV.", "At 633 nm, by axis, ε is −13 + 5.9i along b, −7.5 + 7.5i nearly perpendicular to the ab plane and 1.1 + 8.7i at 10° from a. Depending on the polarisation, the reflectance runs from 38 to 82%, a contrast of 44 points.", "The absorption of a small sphere of it in water has no strong, clear peak between 0.5 and 5 eV, but rises to 84 μm² per μm³ by 5 eV. The sphere's plasmon needs ε₁ near −3.5 and a small ε₂.", "From 1.74 eV to 4.43 eV, ε₁ is negative for one polarisation and positive for another, and that is the widest of several such stretches. But to count as hyperbolic it has to be larger in size than ε₂ in both, and no such range is 0.05 eV wide. Within that stretch it comes nearest at 3.36 eV, where ε is −3.0 + 7.1i at 37° from c and 2.7 + 6.6i at 27° from a."]}, "run_times": {"this_property": ["r²SCAN single point with independent-particle optics (9 atoms, 300 k-points, 156 bands, k·p interpolation between the k-points): 3.2 min on 4 vCPUs (AMD EPYC)."]}}